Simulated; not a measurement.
{"formula": "Mg2In8Ga", "space_group": "P4/mmm", "property": "optical response and colour of a metal", "method": {"name": "r²SCAN", "program": "dft", "known_error": "In our tests on 21 metals, its reflectance near 633 nm missed the measured one by 4 percentage points in the median, but by 19 to 28 in copper, TiN and AuAl₂, and in an earlier test by 38 in VN."}, "notes": ["The spectrum is that of independent particles, without local fields or spin–orbit coupling. The free electrons' damping isn't calculated, but taken as 0.1 eV. The transitions between bands are smeared by 0.1 eV, and their lifetimes, which would smooth peaks and dips, are left out.", "A reflectance is a flat surface's at normal incidence, and the colour is that of its mirror reflection in daylight. They and ε are means over polarisations. The film is free-standing and has that mean ε, and the sunlight is AM1.5G. The sphere is far smaller than the wavelength, and a value for a range is a mean over photon energy.", "The lowest plasmon is taken as the first energy at which ε₁ rises through zero with an ε₂ under 2, or under 5 if that zero is sharp. The strongest peak of energy loss can lie far higher. Over 8 eV ε₁ often grazes zero, so the plasmon can be many eV wide, and another zero could have counted. Its energy hasn't been tested against measurement."], "structure": {"cell": {"a": 4.561, "c": 13.016}, "sites": [["Mg", "2g", 0, 0, 0.3266], ["In", "2e", 0, 0.5, 0.5], ["In", "2h", 0.5, 0.5, 0.3184], ["In", "4i", 0, 0.5, 0.1432], ["Ga", "1a", 0, 0, 0]], "relaxed_in": "r²SCAN", "starting_structure": "a calculated one from the Alexandria database"}, "values": {"unscreened_plasma_energy_of_free_electrons_eV": 7.43, "least_unscreened_plasma_energy_over_polarisations_eV": 6.86, "polarisation_of_plasmon_and_onset": "across c", "lowest_plasmon_eV": 11.43, "interband_onset_eV": null, "reflectance_percent": {"450 nm": 88, "550 nm": 88, "633 nm": 87, "650 nm": 87}, "permittivity_at_633_nm": {"ε1": -40, "ε2": 20}, "interband_ε2": {"0.5 eV": 159, "0.75 eV": 117, "1 eV": 81, "1.25 eV": 54, "1.5 eV": 39, "2 eV": 18, "3 eV": 5.3, "5 eV": 1.1}, "plasmonic_quality_−ε1/ε2_at_633_nm": 2.0, "colour_CIELAB": {"L*": 95, "a*": -1, "b*": 0, "C*": 1}, "sunlight_absorbed_by_an_opaque_piece_percent": 12, "daylight_through_a_10_nm_film_percent": 13, "width_of_hyperbolic_range_eV": 0.0, "absorption_of_a_small_sphere_in_water_um2_per_um3": {"400 to 700 nm": 4.3, "700 to 1350 nm": 1.2}, "mean_interband_ε2_from_800_to_2500_nm": 85}, "ground_state": {"method": "r²SCAN", "program": "dft", "energy_above_hull_meV_per_atom": 48, "magnetic_order": "none"}, "notes_on_the_results": {"notes": ["The free electrons' plasma energy is 7.43 eV (7.7 across c and 6.9 along c). The plasmon is given for light polarised across c, where the crystal conducts best. With the transitions between bands, the lowest plasmon lies at 11.43 eV, where that polarisation's ε₁ rises through zero and ε₂, with the free electrons' part, is 0.09.", "For light polarised across c, the ε₂ of the transitions between bands is already over 1 at 0.3 eV, the lowest energy that is looked at, so no onset is given. A clear window, in which it stays under 1 just above the plasmon, is looked for only where the plasmon lies under 5 eV.", "At 633 nm, depending on the polarisation, it reflects 86% across c and 90% along c, a contrast of 3 points by the unrounded values.", "The absorption of a small sphere of it in water has no strong, clear peak between 0.5 and 5 eV, but rises to 85 μm² per μm³ by 5 eV. The sphere's plasmon needs ε₁ near −3.5 and a small ε₂."]}, "run_times": {"this_property": ["r²SCAN single point with independent-particle optics (11 atoms, 256 k-points, 128-point k-mesh for the optics, 149 bands, k·p interpolation between the k-points): 2.0 min on 4 vCPUs (AMD EPYC)."]}}